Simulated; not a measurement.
{"formula": "La2Bi7O14", "space_group": "P1", "property": "band gap", "method": {"name": "HSE06, without phonons or spin–orbit coupling", "program": "dft", "known_error": "We have no test on such magnets, and in our tests on 44 magnetic insulators of 3d metals HSE06 missed the measured gap by 0.7 eV on average."}, "notes": ["Whether the gap is direct is judged in the zone of the magnetic cell, which is twice as large as the crystal's primitive cell and folds its bands.", "Spin–orbit coupling, which is left out, may narrow or close this gap.", "In our tests on 266 insulators with bismuth, it took 0.45 eV off the gap in the median, and up to 1.7.", "HSE06 with spin–orbit coupling isn't set up here for magnets.", "The remaining notes are on the crystal's structure and ground state.", "The ground state's band edges weren't searched for again with spin–orbit coupling, so its gap with that may be too wide. The ground state's two gaps alone don't show whether spin–orbit coupling has inverted the bands.", "r²SCAN can choose the wrong magnetic order, or give one to a crystal that really has none."], "caution": "The crystal's structure or ground state is in some doubt; see the notes after the results.", "structure": {"cell": {"a": 6.978, "b": 7.12, "c": 10.106, "alpha": 71.83, "beta": 73.36, "gamma": 61.5}, "sites": [["La", "1a", 0, 0, 0], ["La", "1a", 0.3181, 0.3426, 0.0216], ["Bi", "1a", 0.1513, 0.7918, 0.6845], ["Bi", "1a", 0.3056, 0.5228, 0.3387], ["Bi", "1a", 0.4374, 0.0826, 0.7006], ["Bi", "1a", 0.5931, 0.8705, 0.352], ["Bi", "1a", 0.6351, 0.7023, 0.0405], ["Bi", "1a", 0.7269, 0.3727, 0.6939], ["Bi", "1a", 0.9346, 0.2378, 0.3361], ["O", "1a", 0.0131, 0.2118, 0.1278], ["O", "1a", 0.076, 0.694, 0.9095], ["O", "1a", 0.0911, 0.1083, 0.7369], ["O", "1a", 0.1031, 0.4396, 0.2558], ["O", "1a", 0.2622, 0.9426, 0.3945], ["O", "1a", 0.3323, 0.6574, 0.1166], ["O", "1a", 0.3818, 0.4074, 0.7266], ["O", "1a", 0.3832, 0.0126, 0.9217], ["O", "1a", 0.5456, 0.1983, 0.3532], ["O", "1a", 0.4939, 0.7645, 0.6762], ["O", "1a", 0.6282, 0.9641, 0.1232], ["O", "1a", 0.6269, 0.5683, 0.275], ["O", "1a", 0.6836, 0.3322, 0.9094], ["O", "1a", 0.7664, 0.0394, 0.6925]], "relaxed_in": "r²SCAN", "starting_structure": "a calculated one from the Alexandria database"}, "values": {"band_gap_eV": 1.13, "gap_type": "indirect", "least_direct_gap_eV": 1.26, "band_gap_with_spin_orbit_eV": null, "sizes_of_the_largest_moments_within_atomic_spheres_μB": {"O": 0.18}}, "ground_state": {"method": "r²SCAN", "program": "dft", "energy_above_hull_meV_per_atom": 66, "band_gap_eV": 0.48, "band_gap_with_spin_orbit_eV": 0.44, "magnetic_order": "antiferromagnetic"}, "notes_on_the_results": {"notes": ["The remaining notes are on the crystal's structure and ground state.", "The crystal's relaxation moved far from the starting structure.", "Learned potentials relaxed some other structures of this formula and put them higher, and DFT didn't calculate them, so one may still be lower."]}, "run_times": {"this_property": ["HSE06 single point with band energies (46 atoms, 12 k-points, bands at 3 k-points, spin-polarised): 32 min on 32 vCPUs (AMD EPYC)."]}}